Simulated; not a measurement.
{"formula": "C4H2N3O4Rb", "space_group": "P2_1/c", "property": "electric field gradients and quadrupole couplings", "method": {"name": "r²SCAN+rVV10", "program": "dft", "known_error": "In our tests on 74 crystals, 83 quadrupole couplings of various elements lay typically 10% from the measured ones, and within 25% four times in five, though small ones can be far off."}, "notes": ["The gradients are for atoms at rest. Vzz is the tensor's principal value of largest size. A coupling is the size of eQVzz/h, for the isotope's tabulated quadrupole moment Q (Stone, IAEA, INDC(NDS)-0833, 2021). A site's number counts its element's sites in the structure's order.", "Our tests had no ²H, and no ¹⁴N in a molecule. Where water or a CH₃, NH₃ or NH₄ group turns, a measured coupling is an average, and can be far smaller.", "The remaining notes are on the crystal's structure and ground state.", "The gap in r²SCAN+rVV10 is typically 20 to 30% too narrow, by our tests."], "caution": "Some of these results are doubtful; see the notes after them.", "values": {"sites": {"Rb": {"Vzz_1e21_V_per_m2": -5.45, "asymmetry": 0.4, "isotope": "87Rb", "quadrupole_coupling_size_MHz": 17.6, "highest_NQR_line_MHz": 9.04}, "C1": {"Vzz_1e21_V_per_m2": 3.36, "asymmetry": 0.69}, "C2": {"Vzz_1e21_V_per_m2": -1.16, "asymmetry": 0.64}, "C3": {"Vzz_1e21_V_per_m2": -2.17, "asymmetry": 0.23}, "C4": {"Vzz_1e21_V_per_m2": 3.14, "asymmetry": 0.33}, "O1": {"Vzz_1e21_V_per_m2": -14.9, "asymmetry": 0.11, "isotope": "17O", "quadrupole_coupling_size_MHz": 9.19, "highest_NQR_line_MHz": 2.75}, "O2": {"Vzz_1e21_V_per_m2": 11.9, "asymmetry": 0.28, "isotope": "17O", "quadrupole_coupling_size_MHz": 7.35, "highest_NQR_line_MHz": 2.17}, "O3": {"Vzz_1e21_V_per_m2": -13.9, "asymmetry": 0.26, "isotope": "17O", "quadrupole_coupling_size_MHz": 8.6, "highest_NQR_line_MHz": 2.55}, "O4": {"Vzz_1e21_V_per_m2": 10.6, "asymmetry": 0.85, "isotope": "17O", "quadrupole_coupling_size_MHz": 6.55, "highest_NQR_line_MHz": 1.77}, "N1": {"Vzz_1e21_V_per_m2": -9.56, "asymmetry": 0.18, "Vzz_axis": "at 65° to its shortest bond (to N)", "isotope": "14N", "quadrupole_coupling_size_MHz": 4.73, "highest_NQR_line_MHz": 3.76}, "N2": {"Vzz_1e21_V_per_m2": -8.81, "asymmetry": 0.68, "Vzz_axis": "at 48° to its shortest bond (to N)", "isotope": "14N", "quadrupole_coupling_size_MHz": 4.35, "highest_NQR_line_MHz": 4.01}, "N3": {"Vzz_1e21_V_per_m2": 4.49, "asymmetry": 0.46, "Vzz_axis": "at 78° to the line to its nearest atom, an H", "isotope": "14N", "quadrupole_coupling_size_MHz": 2.22, "highest_NQR_line_MHz": 1.92}, "H1": {"Vzz_1e21_V_per_m2": 1.49, "asymmetry": 0.27, "isotope": "2H", "quadrupole_coupling_size_MHz": 0.103, "highest_NQR_line_MHz": 0.084}, "H2": {"Vzz_1e21_V_per_m2": 2.34, "asymmetry": 0.17, "isotope": "2H", "quadrupole_coupling_size_MHz": 0.162, "highest_NQR_line_MHz": 0.128}}}, "structure": {"cell": {"a": 8.344, "b": 10.275, "c": 7.372, "beta": 96.53}, "sites": [["Rb", "4e", 0.1526, 0.1523, 0.4086], ["C", "4e", 0.1754, 0.5053, 0.4283], ["C", "4e", 0.2247, 0.6401, 0.4758], ["C", "4e", 0.3556, 0.6883, 0.5898], ["C", "4e", 0.4894, 0.6282, 0.7129], ["O", "4e", 0.0716, 0.02, 0.8031], ["O", "4e", 0.2485, 0.087, 0.03], ["O", "4e", 0.4055, 0.2, 0.7104], ["O", "4e", 0.4808, 0.5043, 0.7309], ["N", "4e", 0.1371, 0.7423, 0.4027], ["N", "4e", 0.206, 0.6499, 0.9659], ["N", "4e", 0.3376, 0.6821, 0.0767], ["H", "4e", 0.3464, 0.0516, 0.1167], ["H", "4e", 0.408, 0.6096, 0.1449]], "relaxed_in": "r²SCAN+rVV10", "starting_structure": "a measured one from the Crystallography Open Database"}, "ground_state": {"method": "r²SCAN+rVV10", "program": "dft", "energy_above_hull_meV_per_atom": 175, "magnetic_order": "none"}, "notes_on_the_results": {"notes": ["By Löwdin's projections, N1's p orbital along the axis of Vzz holds 1.55 electrons, and the two across it 1.10 each on average; N2's p orbital along the axis of Vzz holds 1.47 electrons, and the two across it 1.07 each on average; N3's p orbital along the axis of Vzz holds 1.09 electrons, and the two across it 1.37 each on average. These counts move charge from anions to cations, so they compare only between sites with like neighbours, and to about 0.03 electron. In our tests such counts followed large changes of a gradient, but not always those of about 10%.", "Where the asymmetry is near 1, Vzz's sign and axis say little.", "The remaining notes are on the crystal's structure and ground state.", "Its volume ends 6% smaller than in the measured structure from which it began."]}, "run_times": {"this_property": ["r²SCAN+rVV10 single point with electric field gradients (56 atoms, 60 k-points): 20 s on 16 vCPUs (AMD EPYC).", "r²SCAN+rVV10 single point (56 atoms, 60 k-points): 32 s on 16 vCPUs (AMD EPYC).", "Together these used 14 vCPU-minutes."]}}